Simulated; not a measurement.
{"formula": "NpMoO4(OH)2", "space_group": "P-1", "property": "relaxed structure and formation energy", "method": {"name": "r²SCAN+U (U = 1 eV on Np and 2.7 eV on Mo)", "program": "dft", "known_error": "On 18 oxides and halides of Np and Pu in our tests, each left out of the fit of its elements' energies, it missed measured formation enthalpies by 0.04 eV per atom on average, but, partly against estimated enthalpies, it put some halides 0.05 to 0.27 too low."}, "notes": ["A learned potential took the relaxation's first steps, and DFT finished it. No distortion of lower symmetry was looked for, except any that an order of spins or orbitals brings, so the crystal may be unstable against one.", "The values with spin–orbit coupling rest on a further run, with no atom moved and the spins started along c. All the others leave it out.", "The hull is built from a list of measured and predicted phases of these elements, in the same method. Most of those were relaxed by a learned potential and then loosely by DFT, which in a few left the potential's cell as it was.", "The energies of the metals with a U, and of O₂, F₂ and Cl₂, each have a shift that is fitted to measured formation enthalpies.", "The formation energy leaves out zero-point energy, which matters with so much hydrogen.", "A label such as O1 counts that element's sites, in the structure's order.", "The formation energy is relative to Np's fitted energy, Mo's fitted energy, O₂'s fitted energy and H₂ molecules.", "Our list of phases has no other structure of this formula, so none was compared.", "The moments on neptunium are the spins alone, without the orbital moment, which opposes the spin and is usually as large or larger. The real moments on neptunium, and their order, may be quite different, or they may vanish.", "Neptunium has no stable isotope, so this crystal is radioactive.", "The formation energy isn't corrected for spin–orbit coupling.", "The gap in r²SCAN+U may be too narrow, but a U on Mo or W can also open a gap in a crystal that is really a metal.", "r²SCAN+U can choose the wrong magnetic order, or give one to a crystal that really has none."], "caution": "Some of these results are doubtful; see the notes after them.", "values": {"formation_energy_eV_per_atom": -2.097, "energy_above_hull_meV_per_atom": 91, "band_gap_eV": 1.69, "gap_is_direct": false, "least_direct_gap_eV": 1.87, "density_g_per_cm3": 6.33, "volume_Å3_per_atom": 11.31, "magnetic_order": "ferromagnetic", "kind_of_order_is_decided_in_this_method": true, "net_moment_μB_per_formula_unit": 3.0, "band_gap_with_spin_orbit_eV": 1.69, "dimensions_of_bonding": 3, "is_polar": false, "nearest_neighbours_Å": {"O–H": 0.97, "Mo–O": 1.83, "Np–O": 1.93}, "neighbours": {"Np": "6 O (2 at 1.93, 2 at 2.28 and 2 at 2.32 Å, the nearest two 180° apart) [NpO₆ octahedron, uneven bonds, angles 86 to 94°]", "Mo": "6 O (2 at 1.83, 2 at 2.06 and 2 at 2.07 Å, the nearest two 180° apart) [MoO₆ octahedron, uneven bonds]", "O1": "1 Mo at 1.83 Å and 1 Np at 2.28 Å", "O2": "1 Np at 1.93 Å and 1 Mo at 2.06 Å", "O3": "1 H at 0.97 Å, 1 Mo at 2.07 Å and 1 Np at 2.32 Å", "H": "1 O at 0.97 Å, facing 1 O at 2.11 Å (O–H···O 146°)"}, "shortest_distances_of_other_pairs_Å": {"Np–Mo": 3.76}, "lowest_mixture_of_other_formulas": [{"formula": "MoO3·2H2O", "space_group": "P2_1/c", "share_of_atoms": 0.5, "formation_energy_eV_per_atom": -1.419, "structure_is_from": "the Materials Project"}, {"formula": "NpO2", "space_group": "Fm-3m", "share_of_atoms": 0.3, "formation_energy_eV_per_atom": -3.662, "structure_is_from": "the Materials Project"}, {"formula": "MoO3", "space_group": "P2_1/c", "share_of_atoms": 0.2, "formation_energy_eV_per_atom": -1.901, "structure_is_from": "the Materials Project"}], "energy_above_that_mixture_meV_per_atom": 91}, "structure": {"cell": {"a": 4.866, "b": 5.358, "c": 5.685, "alpha": 63.55, "beta": 65.24, "gamma": 62.2}, "sites": [["Np", "1a", 0, 0, 0], ["Mo", "1h", 0.5, 0.5, 0.5], ["O", "2i", 0.1378, 0.4139, 0.7361], ["O", "2i", 0.2357, 0.8781, 0.2577], ["O", "2i", 0.45, 0.7339, 0.7315], ["H", "2i", 0.3403, 0.2947, 0.2623]], "relaxed_in": "r²SCAN+U (U = 1 eV on Np and 2.7 eV on Mo)", "before_relaxation": {"source": "a calculated one from the Alexandria database", "space_group": "P-1", "cell": {"a": 5.071, "b": 5.177, "c": 5.66, "alpha": 63.22, "beta": 67.94, "gamma": 65.14}, "sites": [["Np", "1a", 0, 0, 0], ["Mo", "1h", 0.5, 0.5, 0.5], ["O", "2i", 0.1288, 0.3609, 0.7631], ["O", "2i", 0.2525, 0.8839, 0.256], ["O", "2i", 0.4288, 0.7356, 0.7379], ["H", "2i", 0.3953, 0.2201, 0.2732]]}}, "notes_on_the_results": {"notes": ["Through its 6 O, Np shares corners with 6 Mo. Through its 6 O, Mo shares corners with 6 Np.", "The MoO₃ in the mixture lies 29 meV per atom below a measured form, which is in space group Pnma (COD 9014987).", "Occupations of the f and d shells' natural orbitals, out of 1 for each spin, with U = 2.7 eV on Mo and 1 eV on Np: Np, majority 0.99 × 2, 0.48, 0.21, 0.18, 0.08, 0.05 and minority 0.29, 0.15, 0.13, 0.07, 0.06, 0.02, 0.00; Mo, majority 0.96, 0.41, 0.39, 0.36, 0.34 and minority 0.39, 0.33, 0.31, 0.28, 0.15. These 5f orbitals are found without spin–orbit coupling, which would mix them, so the real states are combinations of them.", "The electrons with a U may settle in several states, and this is the lowest that a search found in this cell.", "The band gap is indirect, from a point near k = (0.22, 0.69, 0.44) to the zone-boundary point k = (0, 0.5, 0). Both edges of the gap belong to the majority spin. The least direct gap within one spin lies at a point near k = (0.13, −0.36, 0.26). Here k is in the reciprocal axes of the conventional cell."]}, "run_times": {"relaxation_and_ground_state": ["The learned potential PET-OMat, first guess at the structure, which DFT may not use (10 atoms): 8 s on 4 vCPUs (AMD EPYC).", "r²SCAN+U single point, 10 runs (10 atoms): from 16 s (80 k-points, light settings) to 2.1 min (120 k-points, spin-polarised, light settings) on 4 vCPUs (Intel Xeon), summing to 11 min.", "r²SCAN+U single point, 25 runs (spin-polarised): from 17 s (20 atoms, 40 k-points, light settings) to 4.0 min (20 atoms, 216 k-points) on 16 vCPUs, summing to 23 min.", "r²SCAN+U search for the lowest filling of the orbitals, 2 runs (10 atoms, 3×3×3 k-mesh, spin-polarised, light settings): 37 s to 1.9 min each on 4 vCPUs (Intel Xeon).", "r²SCAN+U relaxation (10 atoms, 180 k-points, spin-polarised, 20 steps): 9.0 min on 16 vCPUs (Intel Xeon).", "r²SCAN+U single point with band energies, 3 runs (10 atoms, 432 k-points, spin-polarised): from 46 s (bands at 15 k-points) to 99 s (bands at 303 k-points) on 16 vCPUs (Intel Xeon), summing to 3.2 min.", "r²SCAN+U single point with band energies (10 atoms, 48 k-points, bands at 20 k-points, spin-polarised): 30 s on 4 vCPUs (Intel Xeon).", "r²SCAN+U+SOC single point with band energies (10 atoms, 48 k-points, bands at 20 k-points): 46 s on 16 vCPUs (Intel Xeon).", "Together these used 11 vCPU-hours."]}}